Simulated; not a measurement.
{"formula": "Cr5Te2Se6", "space_group": "C2/m", "property": "relaxed structure and formation energy", "method": {"name": "r²SCAN", "program": "dft", "known_error": "On magnetic metals in our tests, it missed measured formation enthalpies by 0.08 eV per atom and volumes by 2% on average. Its competing phases and elements may have used any of our builds. Put on one zero, their energies agreed within 0.13 meV per atom in nine of ten, but about one magnetic run in fifty ended in another state."}, "notes": ["A learned potential took the relaxation's first steps, and DFT finished it. No distortion of lower symmetry was looked for, except any that an order of spins or orbitals brings, so the crystal may be unstable against one.", "The values with spin–orbit coupling rest on a further run, with no atom moved and the spins started along c. All the others leave it out.", "The hull is built from a list of measured and predicted phases of these elements, in the same method. Most of those were relaxed by a learned potential and then loosely by DFT, which in a few left the potential's cell as it was.", "In our tests the cohesive energies of 22 transition metals missed by 0.4 eV per atom on average, and a compound carries its elements' errors in proportion.", "The states at the Fermi level are averaged over about 0.1 eV.", "A label such as Cr1 counts that element's sites, in the structure's order.", "Our list of phases has no other structure of this formula, so none was compared.", "Without a U, r²SCAN can turn an insulating sulfide or selenide with moments into a metal, as r²SCAN did GaV₄S₈ in our tests, though most such metals had no gap in HSE06 either.", "r²SCAN can give a metal moments that are too large, or that the real one lacks, and can choose the wrong order.", "r²SCAN's large moments on Cr made several metals' volumes over 5% too large in our tests."], "values": {"formation_energy_eV_per_atom": -0.71, "energy_above_hull_meV_per_atom": 21, "cohesive_energy_eV_per_atom": 3.57, "band_gap_eV": 0.0, "states_at_fermi_level_per_eV_per_atom": 0.21, "unenhanced_sommerfeld_coefficient_mJ_per_K2_per_mol_of_atoms": 0.5, "density_g_per_cm3": 5.77, "volume_Å3_per_atom": 21.89, "magnetic_order": "ferromagnetic", "kind_of_order_is_decided_in_this_method": true, "net_moment_μB_per_formula_unit": 14.09, "formation_energy_with_spin_orbit_eV_per_atom": -0.709, "band_gap_with_spin_orbit_eV": 0.0, "states_at_fermi_level_with_spin_orbit_per_eV_per_atom": 0.21, "dimensions_of_bonding": 3, "is_polar": false, "nearest_neighbours_Å": {"Cr–Se": 2.46, "Cr–Te": 2.75}, "neighbours": {"Cr1": "4 Se at 2.56 Å and 2 Te at 2.75 Å [CrSe₄Te₂ octahedron, angles 86 to 94°]", "Cr2": "4 Se (2 at 2.46 and 2 at 2.56 Å) and 2 Te at 2.76 Å [CrSe₄Te₂ octahedron, angles 82 to 99°]", "Cr3": "5 Se (1 at 2.47 and 4 at 2.55 Å) and 1 Te at 2.79 Å [CrSe₅Te octahedron, angles 85 to 98°]", "Te": "4 Cr (1 at 2.75, 2 at 2.76 and 1 at 2.79 Å)", "Se1": "3 Cr (2 at 2.46 and 1 at 2.47 Å)", "Se2": "4 Cr (2 at 2.55 and 2 at 2.56 Å)"}, "shortest_distances_of_other_pairs_Å": {"Cr–Cr": 3.16}, "lowest_mixture_of_other_formulas": [{"formula": "Cr2Se3", "space_group": "R-3", "share_of_atoms": 0.769, "formation_energy_eV_per_atom": -0.834, "structure_is_from": "the Materials Project"}, {"formula": "Cr5Te8", "space_group": "C2/m", "share_of_atoms": 0.143, "formation_energy_eV_per_atom": -0.444, "structure_is_from": "the Materials Project"}, {"formula": "CrTe3", "space_group": "P2_1/c", "share_of_atoms": 0.088, "formation_energy_eV_per_atom": -0.293, "structure_is_from": "the Materials Project"}], "energy_above_that_mixture_meV_per_atom": 21}, "structure": {"cell": {"a": 11.977, "b": 7.338, "c": 8.643, "beta": 131.47}, "sites": [["Cr", "2a", 0, 0, 0], ["Cr", "4h", 0, 0.2167, 0.5], ["Cr", "4i", 0.2578, 0, 0.9873], ["Te", "4i", 0.2994, 0, 0.345], ["Se", "4i", 0.2073, 0, 0.6603], ["Se", "8j", 0.0548, 0.2384, 0.8409]], "relaxed_in": "r²SCAN", "before_relaxation": {"source": "a calculated one from the Open Quantum Materials Database", "space_group": "C2/m", "cell": {"a": 11.806, "b": 7.331, "c": 8.604, "beta": 131.48}, "sites": [["Cr", "2a", 0, 0, 0], ["Cr", "4h", 0, 0.2128, 0.5], ["Cr", "4i", 0.2566, 0, 0.985], ["Te", "4i", 0.3013, 0, 0.3467], ["Se", "4i", 0.2109, 0, 0.661], ["Se", "8j", 0.0528, 0.2398, 0.8391]]}}, "notes_on_the_results": {"notes": ["Through its 2 Te and 4 Se, Cr1 shares faces with 2 Cr, and corners with 12 Cr (Cr–Se/Te–Cr 128 to 130°). Through its 2 Te and 4 Se, Cr2 shares edges with 6 Cr, and corners with 4 Cr (Cr–Se/Te–Cr 128°). Through its 1 Te and 5 Se, Cr3 shares a face with 1 Cr, edges with 6 Cr, and corners with 2 Cr (Cr–Se–Cr 130°).", "The formation energy is relative to antiferromagnetic bcc Cr, trigonal Te and trigonal Se.", "The relaxed crystal is itself among the listed phases, one from OQMD.", "Its electrons could fill whole bands, but these overlap the next by at least 0.95 eV."]}, "run_times": {"relaxation_and_ground_state": ["The learned potential PET-OMat, first guess at the structure, which DFT may not use (13 atoms): 13 s on 4 vCPUs (AMD EPYC).", "r²SCAN single point (13 atoms, 32 k-points, spin-polarised): 20 s on 4 vCPUs (AMD EPYC).", "r²SCAN single point, 28 runs (spin-polarised): from 9 s (13 atoms, 108 k-points, light settings) to 69 s (26 atoms, 180 k-points) on 16 vCPUs, summing to 11 min.", "r²SCAN relaxation, 2 runs (spin-polarised): 32 s (13 atoms, 150 k-points, 6 steps) and 66 s (26 atoms, 75 k-points, 5 steps) on 16 vCPUs (AMD EPYC).", "r²SCAN single point with band energies (13 atoms, 360 k-points, bands at 227 k-points, spin-polarised): 67 s on 16 vCPUs (AMD EPYC).", "r²SCAN single point with density of states (13 atoms, 4×4×4 k-mesh, 8×8×8 k-mesh for the density of states, spin-polarised): 22 s on 16 vCPUs (AMD EPYC).", "r²SCAN+SOC single point with density of states (13 atoms, 4×4×4 k-mesh, 8×8×8 k-mesh for the density of states): 99 s on 16 vCPUs (AMD EPYC).", "Together these used 4.2 vCPU-hours."]}}